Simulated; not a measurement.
{"title": "A matched pair for the selective deposition of Mo: MoCl₅, with no inhibitor, on H-terminated Ge and on SiO₂", "precursor": "MoCl₅ [molybdenum pentachloride]", "co-reactant": "H₂ [hydrogen]", "series": ["Selective deposition: MoCl₅ [molybdenum pentachloride], with no inhibitor, on two surfaces. The first is each member in turn, and the second is amorphous SiO₂ with 4.1 OH per nm²", "Selective deposition: each precursor, with no inhibitor, on two surfaces. The first is Ge(100)-(2×1), with one H on each dimer atom, and the second is amorphous SiO₂ with 4.1 OH per nm²"], "method": "Plane-wave PAW DFT, on periodic slabs. Learned potentials quenched any glass and proposed the poses and paths, and r²SCAN+rVV10 refined the lowest, so it gives the structures, bond lengths and charges. The other functionals' energies are single points on those structures, with hybrids only where the slab has a gap. A lower pose or path may exist, and only a few sorts of first reaction were searched.", "known_errors": "Such calculations failed our test of whether they predict a measured selectivity. A kinetic rule, which we fixed beforehand, turned their energies into a call of growth on one surface, on the other, or with no selectivity. It was right for 22 of 50 published cases (44%), where always saying “no selectivity” is right for 25. Of the 25 selective cases it got 6 and had 3 backwards, and it called 9 of the other 25 selective. Where all the functionals agreed it was right for 19 of 38. On 24 further cases it got 11, as does that same guess. This tests the slabs, the energies and that rule together, and says nothing of any one energy's accuracy. The simpler comparisons of rates that are given here weren't tested themselves, and neither they nor the methods' agreement should be read as a forecast of whether or where a film grows. Each surface is one small, ideal patch, which is taken to stay as it is. A rate is that of the most reactive site that was found, however scarce, so a face with few such sites can seem as reactive as one with many. Steps, grain boundaries, dirt, later reactions, the precursor's decomposition in the gas and the growth of nuclei are left out, so a ratio of first steps' rates isn't a film's selectivity. This method's transition states missed our check against measurements: r²SCAN+rVV10 put 18 of 19, mostly of small molecules on silicon and metals, lower against the gas than experiments do, and was off by 0.38 eV on average (76% of their mean size, or 3.7 decades in a rate at 250 °C), and rev-vdW-DF2 by 0.30 eV (59%). A second check judged r²SCAN+rVV10's mean errors by pass marks that we fixed beforehand. Its measurements are mostly of small molecules, and its desorptions mostly of weakly bound ones, near 200 K. The 55 free-energy barriers to desorption from metals were 22% off, mostly too high, which passes, but is no better than guessing one value for all (rev-vdW-DF2 was 30% off, mostly too low, and misses). Without Au and Ag r²SCAN+rVV10's error is 32%, which would miss. The 31 on bare oxides and graphite were 18% off, which passes (rev-vdW-DF2 was 29% off, and misses). The 20 prefactors of desorption were 1.5 decades off, mostly too high, which only just passes, but is no better than guessing one value for all. The 16 free-energy barriers to a first reaction on metals were 26% off, mostly too low, which misses (rev-vdW-DF2 was 26% off, mostly too low, and misses). The 14 free-energy barriers to a layer's decomposition on metals were 51% off, mostly too high, which misses, and is no better than guessing one value for all (rev-vdW-DF2 was 50% off, and misses). The worst was four times too high, in a perfect layer that left its fragments no free site, and 3 more layers gave no value. The 10 chances that a precursor reacts at a collision were 4.2 decades off, too high in 8, which misses, and is no better than guessing one value for all (rev-vdW-DF2 was 4.0 decades off, too high in 8, and misses). About half of those references are our estimates from the dose that saturates a face, whereas the calculation is for its best site. The 12 chances that H₂ or CH₄ reacts at a collision with a metal were 1.6 decades off, too high in 12, which passes (rev-vdW-DF2 was 1.0 decades off, too high in 10, and passes). The 43 full layers' densities were 27% off, which misses. On metals the outcome was right for 42 of 43 molecules that react on heating, and 18 of 27 that leave whole, which misses. Another 5 of its slowest cases hadn't ended. No rate was checked for a precursor of Mo, Ru or Hf, on a native oxide, or for any precursor on a layer. Our H-terminated Ge(100) is taken to keep all its H, but a dimer's loss of H₂ costs only 1.3 eV on average in r²SCAN+rVV10. So a hot face has some bare dimers, whose reactions are left out, and can outweigh those that are given. The SiO₂ slab isn't in its lowest form. The values here count from the slab as it was prepared, unless they say otherwise.", "definitions": "Energies are electronic ones, in eV, with no zero-point term. A binding energy, a top and a reaction energy count from the surface and the molecule apart, and are negative where they lie lower. A reaction's top is its highest saddle, or what stands in for one, and its products may lie higher still. Its barrier is that top above the whole molecule's bound state, as it's given. No barrier was searched between that state and the gas or a path's start, so the desorption barrier is taken as the binding's size. A reaction's values are those of the site where its path was followed, and its product may lie lower at another. A table of the fastest reaction's rates takes each method's own fastest at each temperature. A star marks what is bound to the surface, and ·H a molecule or ligand that has taken up a hydrogen.", "rates": {"about": "Rates are by transition-state theory, from each named method's energies on r²SCAN+rVV10's structures, with a value for each temperature. The spread is the range of the methods' logarithms. rev-vdW-DF2 and optB88-vdW are close kin, so their agreement shows little. Gases are ideal, with their translation, rigid rotation, symmetry number and spin. Calculated vibrations are r²SCAN+rVV10's harmonic ones, of the whole molecule and of the surface's light atoms that it engages. A small imaginary one counts as real, and any under 50 cm⁻¹ is raised to that. Estimated vibrations come from a rule of ours, which turns a gas's rigid motions into soft vibrations and is fitted to calculated ones, so their prefactors are only typical ones. On 919 calculated states, most of them outside that fit, it misses the free energy's thermal part by 12% on average (about 13-fold in a rate at 280 °C), and by far more with bulky ligands, so it's shifted to match a like calculated state where there is one. Where H₂ meets a precursor's fragment, the estimate for a top or an added product is instead the median of the like calculated ones, which misses those by 7% on average. Every site is taken to cover 0.2 nm², to match the calculated one, to ignore its neighbours and to trap each molecule that strikes it while it's empty. Desorption follows from that by detailed balance. “At once” marks a constant over kT/h, about 10¹³ s⁻¹, where this theory fails and no spread is given. A reaction's rate is how fast an unreacted site is converted for good, if that were its only reaction. A product can fall back until its by-product leaves, or until a further step uses it up, which is assumed to take a second. Only the time that a site spends unreacted is counted, so a rate can exceed that step's. The rate includes the wait for a molecule, so it can't exceed the collisions, and methods that all reach that limit may still differ on the barrier. Tunnelling, other conformers and a weakly bound molecule's free gliding are left out, so the spread isn't the whole error. These are single steps on an ideal face, and not rates of growth.", "celsius": [250, 400, 550], "pressures_Pa": {"precursor": 10, "co-reactant": 100}}, "surfaces": {"H-terminated Ge": {"is": "Ge(100)-(2×1), with one H on each dimer atom", "slab's_band_edges_from_the_vacuum_eV": {"r²SCAN+rVV10": {"highest_filled": -4.93, "lowest_empty": -3.54}, "HSE06-D3(BJ)": {"highest_filled": -5.11, "lowest_empty": -3.32}}}, "SiO₂": {"is": "amorphous SiO₂ with 4.1 OH per nm²", "note": "This is one patch of 1.5 nm² of one glass, whose sites differ from each other and from other patches'. It has strained small rings, and hollows about 5 Å deep.", "slab's_band_edges_from_the_vacuum_eV": {"r²SCAN+rVV10": {"highest_filled": -8.15, "lowest_empty": -1.93}, "HSE06-D3(BJ)": {"highest_filled": -9.09, "lowest_empty": -1.75}}}}, "precursor_on_the_clean_surfaces": {"H-terminated Ge": {"cell": "1.28 nm², 80 atoms before the gas, 2×2 k-points and 510 eV", "doubts": ["Some of these results are doubtful; see the notes after them."], "whole_molecule": {"held_by": "1 bond between its Mo and the face's H", "shortest_distances_Å": {"its Mo to the face's H": 1.97}, "its_most_stretched_bond": "Mo–Cl, by 8%", "binding_energy_eV": {"r²SCAN+rVV10": -0.92, "rev-vdW-DF2": -0.86, "optB88-vdW": -1.07, "HSE06-D3(BJ)": -1.07, "spread": "0.21 eV (23%)"}, "vibrations": "calculated", "desorption": {"log10_prefactor_per_second_at_400_C": 16.6, "log10_rate_constant_per_second": {"r²SCAN+rVV10": [9.1, 10.8, 11.9], "rev-vdW-DF2": [9.6, 11.2, 12.2], "optB88-vdW": [7.6, 9.7, 10.9], "HSE06-D3(BJ)": [7.6, 9.6, 10.9], "spread": [2.0, 1.6, 1.3]}}}, "fastest_reaction_by_r²SCAN+rVV10_at_400_C": {"equation": "Ge–H* + MoCl₅ → Ge–MoCl₄* + HCl", "sort": "exchange of its Cl with the face's Ge–H", "lengths_at_its_top_Å": {"Ge–H, parting": 1.92, "H–Cl, forming": 1.56, "Mo–Ge, forming": 2.79}, "barrier_eV": {"r²SCAN+rVV10": 0.57, "rev-vdW-DF2": 0.53, "optB88-vdW": 0.57, "HSE06-D3(BJ)": 0.46, "spread": "0.11 eV (19%)"}, "top_eV": {"r²SCAN+rVV10": -0.35, "rev-vdW-DF2": -0.33, "optB88-vdW": -0.5, "HSE06-D3(BJ)": -0.62, "spread": "0.29 eV (83%)"}, "reaction_energy_with_the_by_product_in_the_gas_eV": {"r²SCAN+rVV10": -0.55, "rev-vdW-DF2": -0.51, "optB88-vdW": -0.64, "HSE06-D3(BJ)": -0.98, "spread": "0.47 eV (85%)"}, "desorption_barrier_of_the_by_product_eV": {"r²SCAN+rVV10": 0.25, "rev-vdW-DF2": 0.2, "optB88-vdW": 0.25, "HSE06-D3(BJ)": 0.31, "spread": "0.11 eV (44%)"}, "vibrations": "calculated", "log10_prefactor_per_second_at_400_C": 13.3}, "log10_rate_of_the_fastest_reaction_per_site_per_second": {"r²SCAN+rVV10": [3.3, 2.7, 2.3], "rev-vdW-DF2": [3.1, 2.5, 2.2], "optB88-vdW": [4.1, 3.6, 3.2], "HSE06-D3(BJ)": [4.1, 4.0, 3.7], "spread": [1.0, 1.5, 1.5]}, "other_reactions": [{"equation": "Ge–H* + MoCl₅ → Ge–Cl* + MoHCl₄", "r²SCAN+rVV10": {"top_eV": -0.25, "reaction_energy_with_the_by_product_in_the_gas_eV": -0.03}, "notes_on_the_results": {"doubts": ["A path with a saddle 0.51 eV lower was passed over, for its poorer product or its other stages."]}}, {"equation": "MoCl₅ → MoCl₄* + Cl*", "doubts": ["Some of these results are doubtful; see the notes after them."], "r²SCAN+rVV10": {"top_eV": 0.14, "reaction_energy_eV": -0.92}, "notes_on_the_results": {"doubts": ["At 400 °C its product mostly falls back.", "A path with a saddle 0.30 eV lower was passed over, for its poorer product or its other stages.", "Its reaction energy is that of a lower form of the product, to which no way was calculated."]}}], "notes_on_the_results": {"doubts": ["In r²SCAN+rVV10 both the bound molecule and the face have gained spin, so an electron has probably moved between them, and the binding includes that.", "D3's coefficients for Mo switch near these structures, by a step of about 0.09 eV for each such atom, so HSE06-D3(BJ)'s values are less sure."]}}, "SiO₂": {"cell": "1.45 nm², 101 atoms before the gas, 1×1 k-points and 540 eV", "whole_molecule": {"held_by": "1 bond between its Mo and the face's O and 1 hydrogen bond between its Cl and the face's H", "shortest_distances_Å": {"its Mo to the face's O": 2.28, "its Cl to the face's H": 2.11}, "bader_charge_of_the_bound_molecule_e": -0.04, "binding_energy_eV": {"r²SCAN+rVV10": -1.08, "rev-vdW-DF2": -0.9, "optB88-vdW": -1.18, "HSE06-D3(BJ)": -1.15, "spread": "0.28 eV (26%)"}, "vibrations": "calculated", "desorption": {"log10_prefactor_per_second_at_400_C": 17.6, "log10_rate_constant_per_second": {"r²SCAN+rVV10": [8.3, 10.4, 11.7], "rev-vdW-DF2": [10.0, 11.7, 12.8], "optB88-vdW": [7.4, 9.7, 11.1], "HSE06-D3(BJ)": [7.6, 9.9, 11.3], "spread": [2.6, 2.0, 1.7]}}}, "fastest_reaction_by_r²SCAN+rVV10_at_400_C": {"equation": "O–H* + MoCl₅ → O–MoCl₄* + HCl", "doubts": ["Some of these results are doubtful; see the notes after them."], "sort": "exchange of its Cl with the face's O–H", "lengths_at_its_top_Å": {"O–H, parting": 1.83, "H–Cl, forming": 1.31, "Mo–O, forming": 1.96}, "barrier_eV": {"r²SCAN+rVV10": 0.66, "rev-vdW-DF2": 0.6, "optB88-vdW": 0.56, "HSE06-D3(BJ)": 0.64, "spread": "0.10 eV (15%)"}, "reaction_energy_with_the_by_product_in_the_gas_eV": {"r²SCAN+rVV10": -0.2, "rev-vdW-DF2": -0.15, "optB88-vdW": -0.4, "HSE06-D3(BJ)": -0.35, "spread": "0.25 eV (125%)"}, "the_same_with_the_product_settled_to_a_lower_form_which_the_rates_do_not_use_eV": {"r²SCAN+rVV10": -0.67, "rev-vdW-DF2": -0.5, "optB88-vdW": -0.65, "HSE06-D3(BJ)": -0.72, "spread": "0.22 eV (33%)"}, "desorption_barrier_of_the_by_product_eV": {"r²SCAN+rVV10": 0.34, "rev-vdW-DF2": 0.31, "optB88-vdW": 0.4, "HSE06-D3(BJ)": 0.37, "spread": "0.09 eV (26%)"}, "vibrations": "calculated", "log10_prefactor_per_second_at_400_C": 13.3, "notes_on_the_results": {"doubts": ["Another proposed path, which might be lower, came to nothing in DFT."]}}, "log10_rate_of_the_fastest_reaction_per_site_per_second": {"r²SCAN+rVV10": [3.1, 2.3, 1.8], "rev-vdW-DF2": [2.2, 1.6, 1.2], "optB88-vdW": [4.1, 3.7, 3.1], "HSE06-D3(BJ)": [3.8, 3.0, 2.4], "spread": [1.9, 2.1, 1.9]}, "other_reactions": [{"equation": "MoCl₅ → MoCl₄* + Cl*", "no_result": "DFT followed it, but its top, its product or its rate was unsound, so its values are left out. As calculated it wasn't clearly faster than those that are given, though it might be."}]}}, "comparison": {"about": "These are calculated steps on ideal slabs, and no forecast of whether or where a film grows, even where the methods agree. A rule that we built on such steps called 22 of 50 published cases of selective deposition rightly (44%), where always saying “no selectivity” gets 25. What follows comes from the same states as the rates above. The precursor's uptake is how often an empty site gains it for at least a second. Where the bound molecule stays that long, every collision is assumed to count, less any that a calculated saddle before that state turns back. Otherwise it's the collisions times the chance of its likeliest reaction that leaves its central atom there. It has a range where a product can fall back or carry that atom off, or where the whole molecule, if it ignored its neighbours, would fill most sites but leaves within a second, as the further step that uses that state up takes a second or no time. Where r²SCAN+rVV10 has a by-product leave within that second, its calculated exit is the further step, and gives no range.", "log10_of_the_precursor's_uptake_on_H-terminated Ge_over_that_on_SiO₂": {"r²SCAN+rVV10": [0.1, 0.3, 0.5], "rev-vdW-DF2": [0.9, 1.0, 1.0], "optB88-vdW": [0.0, 0.0, 0.1], "HSE06-D3(BJ)": [0.3, 1.0, 1.3], "spread": [0.9, 1.0, 1.2]}, "at_400_C": "By r²SCAN+rVV10, on H-terminated Ge the precursor is taken up by reacting (Ge–H* + MoCl₅ → Ge–MoCl₄* + HCl), at about 10^3 s⁻¹. On H-terminated Ge every H is taken to stay, but some may leave as H₂ at this temperature, and the uptake at the freed atoms, which is left out, could be far faster and so overturn any lead of the other face's. On H-terminated Ge the precursor also reacts and leaves again (Ge–H* + MoCl₅ → Ge–Cl* + MoHCl₄), at about 10^1 s⁻¹, which doesn't deposit its central atom but changes the face. On SiO₂ the precursor is taken up by reacting (O–H* + MoCl₅ → O–MoCl₄* + HCl), at about 10^2 s⁻¹. On SiO₂ that reaction may have an easier way than the one that is given, so the rate may be too low. Its calculated uptake is within tenfold on the two by r²SCAN+rVV10 and optB88-vdW, but at least tenfold faster on H-terminated Ge by rev-vdW-DF2 and HSE06-D3(BJ). It's over 1 s⁻¹ on both by all 4 methods."}, "run_times": {"about": "Measured hours of all the calculations that this pair draws on, most of which other records share. A card is a GPU.", "programs": ["dft", "dft", "PET-MAD-S 1.6.0", "simple-dftd3 1.7"], "r²SCAN+rVV10": {"core_hours": 735.03}, "rev-vdW-DF2": {"core_hours": 31.25}, "optB88-vdW": {"core_hours": 29.44}, "HSE06-D3(BJ)": {"core_hours": 160.62, "card_hours": 0.06}, "ωB97M-V": {"core_hours": 2.57}, "searches, and other runs": {"core_hours": 93.12, "card_hours": 0.12}}}